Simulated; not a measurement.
{"formula": "Mn2Si2O7", "space_group": "Cmcm", "property": "magnetic ordering temperature, exchange couplings and magnons", "method": {"name": "r²SCAN+U (U = 1.7 eV on Mn) fit to collinear orders' energies, with a classical Monte Carlo", "program": "The DFT code and UppASD 6.0.2", "known_error": "On oxides and fluorides with a U it was mostly too low, and came within a quarter of the measured ordering temperature for 7 of 9 in our first test but only 1 of 11 in a second, where it gave 0.1 to 2 times the measured one, and it was far too high for a ferromagnetic iodide."}, "notes": ["These values belong to the calculated collinear order, which may well not be the real one, and another order would have others.", "The couplings are from the energies of collinear orders, with the relaxed crystal held. 17 runs were made, in cells of up to 44 atoms. The k-meshes have 20 to 48 points.", "The model leaves out anisotropy, which can hold a collinear order against a small gain.", "The Curie–Weiss temperature is much rougher than an ordering temperature, and can have the wrong sign where couplings compete.", "A coupling's neighbours are the number of such pairs that an atom of its first site has, on average.", "With the same couplings, quantum spins S would have mean-field and Curie–Weiss temperatures (S + 1)/S times as large as these classical ones.", "With a U the couplings and magnons may still be too strong. Classical spins order too low, which can hide that in the temperature.", "An element's sites are numbered as they come in the structure.", "The remaining notes are on the crystal's structure and ground state.", "In our tests on oxides, the gap in r²SCAN with a U missed measured ones by 0.5 eV on average, and was about as often too wide as too narrow.", "r²SCAN+U can choose the wrong magnetic order, or give one to a crystal that really has none."], "caution": "Some of these results are doubtful; see the notes after them.", "values": {"neel_temperature_K": null, "mean_field_temperature_K": null, "curie_weiss_temperature_K": 57, "model_keeps_the_order": false, "magnon_bandwidth_meV": null, "mean_spins_with_what_they_induce_μB": {"Mn1": 4.0, "Mn2": 4.0}, "chief_couplings": [{"pair": "Mn1–Mn2", "distance_Å": 3.09, "neighbours": 2, "spins": "parallel", "J_meV": 9.5}, {"pair": "Mn1–Mn2", "distance_Å": 5.59, "neighbours": 4, "spins": "half opposed", "J_meV": -0.44}, {"pair": "Mn1–Mn1", "distance_Å": 4.87, "neighbours": 4, "spins": "half opposed", "J_meV": -0.09}, {"pair": "Mn1–Mn1", "distance_Å": 5.27, "neighbours": 2, "spins": "opposed", "J_meV": -0.7}, {"pair": "Mn1–Mn1", "distance_Å": 6.15, "neighbours": 2, "spins": "parallel", "J_meV": -0.27}, {"pair": "Mn2–Mn2", "distance_Å": 4.87, "neighbours": 4, "spins": "half opposed", "J_meV": -0.13}, {"pair": "Mn2–Mn2", "distance_Å": 5.27, "neighbours": 2, "spins": "opposed", "J_meV": -0.8}, {"pair": "Mn2–Mn2", "distance_Å": 6.17, "neighbours": 2, "spins": "parallel", "J_meV": -0.41}]}, "structure": {"cell": {"a": 5.272, "b": 8.201, "c": 12.307}, "sites": [["Mn", "4a", 0, 0, 0], ["Mn", "4c", 0, 0.0312, 0.25], ["Si", "8f", 0, 0.3393, 0.6321], ["O", "4c", 0, 0.7619, 0.25], ["O", "8f", 0, 0.2177, 0.5332], ["O", "16h", 0.245, 0.0462, 0.1356]], "relaxed_in": "r²SCAN+U (U = 1.7 eV on Mn)", "starting_structure": "a calculated one from the Alexandria database"}, "ground_state": {"method": "r²SCAN+U", "program": "dft", "energy_above_hull_meV_per_atom": 92, "magnetic_order": "antiferromagnetic"}, "notes_on_the_results": {"notes": ["They are fitted to E = −Σ J e·e over pairs of unit vectors, so a positive J favours parallel spins. There are 9 couplings, out to 6.2 Å, which take in those of longer bonds. Of the couplings, 1 is too small to tell from none, and taken as none. The fit has no separate term for one bond within that reach, at 5.95 Å, so its coupling is either missing or taken in by others. The fit misses the energies by 0.04 meV per spin, where those energies span 21 meV per spin.", "All of one atom's couplings add up to: Mn1 +19.9, Mn2 +19.8 meV. In such a sum each counts as positive where it favours this order. In the model, parallel spins lie 2.6 meV per spin above this order, with the structure held.", "Cooled in UppASD, the model ends in a spiral or canted state, 0.21 meV per spin below this order. That gain is 2.0% of the cooled state's energy. In that state the Mn1–Mn2 pairs at 5.59 Å that are parallel in this order have a mean cosine of −0.38, and the Mn1–Mn2 pairs at 5.59 Å that are opposed in this order have a mean cosine of −0.37.", "In a classical Monte Carlo (UppASD) the cooled state orders at 25 K, against 78 K in mean field. Since that state isn't the collinear order that was calculated, neither of its temperatures is given as a value."]}, "run_times": {"this_property": ["r²SCAN+U single point, 14 runs (spin-polarised): from 10 s (44 atoms, 20 k-points) to 29 s (44 atoms, 24 k-points) on 16 vCPUs, summing to 3.8 min.", "r²SCAN+U single point, 3 runs (22 atoms, 48 k-points, spin-polarised): 23 to 32 s each on 4 vCPUs (Intel Xeon), summing to 79 s.", "UppASD, classical Heisenberg Monte Carlo temperature scan with the model's ground state (8 spins and 56 couplings per cell, supercells of some thousands of spins): 2.1 min on 16 vCPUs (AMD EPYC).", "Together these used 1.7 vCPU-hours."]}}